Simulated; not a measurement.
{"formula": "PbCl2", "space_group": "Pnma", "property": "Seebeck coefficient against doping and temperature", "of": {"carriers": "holes"}, "method": {"name": "Boltzmann equation at a constant relaxation time, on r²SCAN's bands with spin–orbit coupling and without rVV10", "program": "The DFT code and BoltzTraP2 26.3.1", "known_error": "In our only tests with gaps over 1 eV in r²SCAN, on three oxides and TiCoSb, whose gaps reach 2.2 eV, it fell short of all 14 measured coefficients, typically by a third. Our checks add no k-points between the lines that a note describes, so a value can occasionally be off by several times what they show, above all where many bands cross near an edge, as in a supercell."}, "notes": ["Each mass is that of one parabolic band with as many holes and the same conductivity or Seebeck coefficient.", "The values without an axis are for grains of all orientations side by side.", "While one sign of carrier conducts, the coefficient depends on how the relaxation time changes with energy, and not on its length. The second set of values has scattering in proportion to the density of states, which in doped crystals missed measurements by more, nearly always falling short, and sometimes had the wrong sign.", "Doping only moves the Fermi level in the static crystal's bands, which is crude at 10²¹ per cm³. Phonon drag and polarons are left out, and whether the crystal can be so doped or so heated isn't calculated.", "The remaining notes are on the crystal's structure and ground state.", "Without spin–orbit coupling, the gap in r²SCAN+rVV10 of a halide of Tl or Pb is typically about 10% too narrow.", "With spin–orbit coupling a gap in r²SCAN+rVV10 is usually too narrow, so it needn't be nearer the real one than the gap without."], "caution": "Some of these results are doubtful; see the notes after them.", "values": {"net_doping_per_cm3": [1e+18, 1e+19, 1e+20, 1e+21], "seebeck_coefficient_microvolt_per_K": {"300 K": [696, 498, 302, 129], "600 K": [799, 600, 403, 215], "900 K": [847, 648, 450, 255]}, "seebeck_coefficient_with_scattering_by_density_of_states_microvolt_per_K": {"300 K": [642, 443, 247, 66], "600 K": [735, 537, 339, 153], "900 K": [800, 602, 404, 214]}, "seebeck_coefficient_by_axis_microvolt_per_K": {"a": {"300 K": [682, 484, 288, 113], "600 K": [784, 585, 388, 201], "900 K": [837, 638, 440, 247]}, "b": {"300 K": [707, 509, 313, 137], "600 K": [805, 607, 410, 220], "900 K": [853, 654, 456, 261]}, "c": {"300 K": [720, 521, 325, 155], "600 K": [822, 624, 426, 234], "900 K": [856, 657, 459, 261]}}, "conductivity_over_relaxation_time_1e18_per_ohm_m_s": {"300 K": [0.011, 0.11, 1.1, 9.5], "600 K": [0.0078, 0.078, 0.78, 7.1], "900 K": [0.0061, 0.061, 0.61, 5.7]}, "conductivity_over_relaxation_time_by_axis_1e18_per_ohm_m_s": {"a": {"300 K": [0.017, 0.17, 1.7, 13], "600 K": [0.011, 0.11, 1.0, 9.1], "900 K": [0.0077, 0.077, 0.76, 7.1]}, "b": {"300 K": [0.012, 0.12, 1.1, 10], "600 K": [0.0086, 0.085, 0.85, 7.9], "900 K": [0.0068, 0.068, 0.68, 6.5]}, "c": {"300 K": [0.0052, 0.052, 0.52, 4.9], "600 K": [0.0044, 0.044, 0.44, 4.3], "900 K": [0.0037, 0.037, 0.37, 3.6]}}, "fermi_level_below_the_valence_band_top_eV": {"300 K": [-0.15, -0.09, -0.03, 0.05], "600 K": [-0.36, -0.24, -0.12, 0.01], "900 K": [-0.6, -0.42, -0.24, -0.06]}, "conductivity_mass_in_electron_masses": {"300 K": [2.5, 2.5, 2.5, 3.0], "600 K": [3.6, 3.6, 3.6, 4.0], "900 K": [4.6, 4.6, 4.7, 4.9]}, "seebeck_mass_in_electron_masses": {"300 K": [4.8, 4.8, 4.8, 5.0], "600 K": [5.3, 5.3, 5.3, 5.4], "900 K": [5.1, 5.1, 5.1, 5.1]}, "highest_power_factor_over_relaxation_time_1e10_W_per_m_K2_s": {"300 K": 16, "600 K": 33, "900 K": 37}, "doping_at_that_power_factor_per_cm3": {"300 K": 7e+20, "600 K": 1e+21, "900 K": 1e+21}, "seebeck_coefficient_at_that_power_factor_microvolt_per_K": {"300 K": 154, "600 K": 215, "900 K": 255}, "gap_of_these_bands_eV": 3.58}, "structure": {"cell": {"a": 7.564, "b": 4.52, "c": 9.05}, "sites": [["Pb", "4c", 0.2382, 0.25, 0.0966], ["Cl", "4c", 0.0207, 0.25, 0.8382], ["Cl", "4c", 0.1422, 0.25, 0.4247]], "relaxed_in": "r²SCAN+rVV10", "starting_structure": "a measured one from the Crystallography Open Database"}, "ground_state": {"method": "r²SCAN+rVV10", "program": "dft", "energy_above_hull_meV_per_atom": 0, "magnetic_order": "none"}, "notes_on_the_results": {"notes": ["The bands have a gap of 3.58 eV, against a gap of 4.30 eV without spin–orbit coupling.", "Within 0.3 eV of their top, the valence bands have maxima at the zone-boundary point k = (0, 0.5, 0) (one valley, shared by 2 bands), at a point near k = (0, 0, 0.19) (2 valleys, 0.11 eV lower), at the zone-boundary point k = (0, 0.5, 0.5) (one valley, shared by 2 bands, 0.14 eV lower), at a point near k = (0.5, 0.39, 0.08) (2 valleys, 0.14 eV lower) and further off at other points. Here k is in the reciprocal axes of the conventional cell. Valleys with a barrier of under 15 meV between them count as one. Where two bands cross, the interpolation can make the crossing look like a valley.", "The sums count the calculated bands' states within 1.2 eV of the band edges, with BoltzTraP2's limit on the Fermi function's argument (fd._FD_XMAX) set to 60. For the second set, our script finds the mean squared velocity at each energy in bins of 0.005 meV, on up to eight randomly shifted k-meshes.", "BoltzTraP2 interpolated the bands from 900 k-points that symmetry leaves distinct, and misses further points near the edges by about 1 meV. The crystal's lattice planes lie up to 9.1 Å apart, so each k-point near a band edge was put on a line of 16 across the zone, at right angles to those planes. As a check, the sums were repeated with lines of half as many, and with a Fourier series that is smoother from one line to the next, each time with other random shifts. That changes the given tables of Seebeck coefficients and conductivities by 4% or less, with a coefficient's size taken as at least 86 μV/K and at most 500.", "The highest power factor is sought among the dopings of 10¹⁷ to 10²¹ per cm³ that give the coefficient the carriers' own sign, and leave the Fermi level within 0.5 eV of the gap. At 600 and 900 K it is still rising at one of those limits."]}, "run_times": {"this_property": ["r²SCAN single point, 2 runs (12 atoms): 5 s (45 k-points) and 9 s (120 k-points) on 4 vCPUs (AMD EPYC).", "r²SCAN single point with band energies, 3 runs (12 atoms, 45 k-points): from 5 s (bands at 59 k-points) to 7 s (bands at 69 k-points) on 16 vCPUs (AMD EPYC), summing to 18 s.", "r²SCAN single point with band energies (12 atoms, 45 k-points, bands at 10 k-points): 6 s on 4 vCPUs (AMD EPYC).", "r²SCAN+SOC single point with band energies, 3 runs (12 atoms, 45 k-points): from 11 s (bands at 36 k-points) to 43 s (bands at 154 k-points) on 16 vCPUs (AMD EPYC), summing to 71 s.", "r²SCAN+SOC single point with band energies, 3 runs (12 atoms, 45 k-points): from 1.8 min (bands at 237 k-points) to 2.0 min (bands at 238 k-points) on 16 vCPUs (Intel Xeon), summing to 5.8 min.", "BoltzTraP2, band interpolation and Boltzmann transport, 3 runs (12 atoms, 17 bands): from 19 s (482 irreducible k-points) to 28 s (900 irreducible k-points) on 4 vCPUs, summing to 68 s.", "BoltzTraP2, band interpolation and search for valleys (12 atoms, 17 bands, 193 irreducible k-points): 3 s on 4 vCPUs (AMD EPYC).", "Together these used 2.0 vCPU-hours."]}}